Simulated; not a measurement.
{"formula": "Sr4SeS3", "space_group": "C2/m", "property": "point defect", "of": {"defect": "S on Se's site"}, "method": {"name": "DD-RSH-CAM supercell at one k-point, with the atoms held where r²SCAN+rVV10 left them after a search in PBEsol, and corrected for its size", "program": "VASP 6.6.1, with our DFT code for the band gap and the permittivities, and pydefect 0.10.1 for the correction"}, "notes": ["Charges from +2 to −2 were calculated, in a supercell of 48 atoms whose images lie 11.4 Å apart. There, at one mean-value k-point, away from Γ, VASP relaxed 17 defect structures with PBEsol, and then, with r²SCAN+rVV10, the best at each charge that the defect held. A relaxation stops, often at its first step in the second functional, once it is predicted to gain under 4 meV more in the first or 8 meV in the second, and that gain is counted. One that runs out of steps may have up to 50 meV left. The size correction (after Kumagai and Oba) uses a static permittivity of 10.3.", "An electron that might trap itself beside it wasn't sought. Only the nearest neighbours are listed, so longer bonds may be left out.", "The remaining notes are on the crystal's structure and ground state.", "The gap in r²SCAN+rVV10 is typically 20 to 30% too narrow, by our tests."], "values": {"host_band_gap_eV": 4.04, "stable_charges": [0], "transition_levels": []}, "structure": {"cell": {"a": 14.241, "b": 4.293, "c": 7.44, "beta": 100.04}, "sites": [["Sr", "4i", 0.1255, 0, 0.3804], ["Sr", "4i", 0.3714, 0, 0.129], ["Se", "2a", 0, 0, 0], ["S", "2d", 0, 0.5, 0.5], ["S", "4i", 0.2514, 0, 0.7491]], "relaxed_in": "r²SCAN+rVV10", "starting_structure": "a calculated one from the Materials Project"}, "ground_state": {"method": "r²SCAN+rVV10", "program": "our DFT code", "energy_above_hull_meV_per_atom": 5, "magnetic_order": "none"}, "notes_on_the_results": {"notes": ["VASP then ran DD-RSH-CAM on two of the defect's structures and on the perfect cell, with the atoms held. Those are the states that were stable in r²SCAN or might become so, and the hybrid hasn't tested any other charge. The valence-band top is the perfect cell's highest level, moved by r²SCAN's step from its k-point to the true top, and the gap of 4.0 eV is DD-RSH-CAM's by our DFT code. DD-RSH-CAM's share of exact exchange falls from 100% at short range to 23% at long range, which is the inverse of the crystal's electronic permittivity, and is half way between at 0.4 Å.", "The defect is neutral at every Fermi level, with no level found in the gap. No positive state was found to be stable in the gap (though the crossing (+2/0) lies only 0.03 eV inside the valence band). No negative state was found to be stable in the gap.", "Counting from the valence-band top, the study from r²SCAN+rVV10's energies, in HSE06's gap of 3.3 eV, has no level in the gap.", "At a charge of 0, it has 6 Sr at 3.03 Å, where Se had 6 Sr at 3.08 Å."], "on_the_method": {"known_error": "This sort of defect wasn't checked systematically, but donors' levels deeper than 0.1 eV were 0.4 eV from measured ones on average, and anion vacancies' 0.2 eV."}}, "run_times": {"this_property": ["Our DFT code, r²SCAN DFPT permittivity and Born charges with their ground state (8 atoms, 48 k-points, further k-points of its own for the field's response): 79 s on 4 vCPUs (Intel Xeon Platinum 8488C).", "Our DFT code, RPA@r²SCAN dielectric matrix at one q-point with its ground state (8 atoms, 4 k-points, 934 empty bands, 150 eV screening cutoff): 30 s on 16 vCPUs (Intel Xeon).", "Our DFT code, DD-RSH-CAM single point (8 atoms, 48 k-points): 28 s on 16 vCPUs (AMD EPYC).", "Our DFT code, r²SCAN single point, 2 runs (8 atoms): 8 s (48 k-points) and 12 s (200 k-points) on 4 vCPUs (AMD EPYC).", "Our DFT code, r²SCAN single point with band energies, 3 runs (8 atoms, 48 k-points): from 8 s (bands at 15 k-points) to 19 s (bands at 97 k-points) on 4 vCPUs (AMD EPYC), summing to 37 s.", "Our DFT code, HSE06 single point (8 atoms, 48 k-points): 23 s on 16 vCPUs (AMD EPYC).", "Our DFT code, r²SCAN single point with band energies (8 atoms, 80 k-points, bands at 4 k-points): 8 s on 4 vCPUs (AMD EPYC 9R45).", "Our DFT code, r²SCAN DFPT Γ-point phonons, permittivity and Born charges with their ground state (8 atoms, 48 k-points, further k-points of its own for the field's response): 2.2 min on 4 vCPUs (Intel Xeon Platinum 8488C).", "pydefect, finite-size charge corrections, 21 runs: 1 to 3 s each on 4 vCPUs, summing to 40 s.", "Its runs, timed or not, include those on the perfect crystal, and the semilocal search for the defect's structures."]}}